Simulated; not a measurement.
{"formula": "NaFeAlH6", "space_group": "P312", "property": "effective masses", "method": {"name": "r²SCAN without spin–orbit coupling or phonons, as the bare bands' conductivity masses, averaged over each edge's carriers at 300 K", "program": "The DFT code and BoltzTraP2 26.3.1"}, "notes": ["A carrier's mass is the harmonic mean over directions.", "The distance to the next band is the least at one k-point, among the states within 0.1 eV of the edge.", "Coordinates of k are in the reciprocal axes of the conventional cell.", "The remaining notes are on the crystal's structure and ground state.", "The gap in r²SCAN is typically 20 to 30% too narrow, by our tests."], "caution": "Some of these results are doubtful; see the notes after them.", "values": {"electron_mass_mₑ": 1.1, "electron_masses_by_direction_mₑ": {"in the ab plane": 1.1, "along c": 1.2}, "electron_density_of_states_mass_mₑ": 1.8, "effective_density_of_conduction_states_at_300_K_per_cm3": 6e+19, "conduction_bottom_at": "near k = (0.33, 0.33, 0.44)", "distance_to_the_next_conduction_band_eV": 1.22, "hole_mass_mₑ": 9.4, "hole_masses_by_direction_mₑ": {"in the ab plane": 7.0, "along c": 31}, "hole_density_of_states_mass_mₑ": 14, "effective_density_of_valence_states_at_300_K_per_cm3": 1.3e+21, "valence_top_at": "near k = (0.67, −0.33, 0.37)", "distance_to_the_next_valence_band_eV": 0.14}, "structure": {"cell": {"a": 4.269, "c": 5.063}, "sites": [["Na", "1a", 0, 0, 0], ["Fe", "1d", "1/3", "2/3", 0.5], ["Al", "1f", "2/3", "1/3", 0.5], ["H", "6l", 0.0395, 0.3831, 0.3057]], "relaxed_in": "r²SCAN", "starting_structure": "a calculated one from the Alexandria database"}, "ground_state": {"method": "r²SCAN", "program": "dft", "energy_above_hull_meV_per_atom": 0, "magnetic_order": "none"}, "notes_on_the_results": {"notes": ["The gap of these bands, 1.71 eV, is well under HSE06's with spin–orbit coupling, 3.46, but HSE06 can overstate the gaps of such compounds, so either may be the nearer."], "on_the_method": {"known_error": "We have no test on bands as narrow as its holes', whose masses depend strongly on the functional, and whose real carriers often hop as small polarons."}}, "run_times": {"this_property": ["r²SCAN single point with band energies, 6 runs (9 atoms, 150 k-points): from 4 s (bands at 1 k-point) to 10 s (bands at 320 k-points) on 4 vCPUs (AMD EPYC), summing to 38 s.", "BoltzTraP2, band interpolation and Boltzmann transport (9 atoms, 4 bands, 389 irreducible k-points): 10 s on 4 vCPUs (Intel Xeon).", "Together these used 3.2 vCPU-minutes."]}}